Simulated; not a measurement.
{"formula": "RhPd3Cu2", "space_group": "P4/mmm", "property": "orbital make-up of the electronic states", "method": {"name": "r²SCAN, with Löwdin's projections of the states", "program": "our DFT code", "known_error": "In our tests on 61 crystals, our DFT code and VASP agreed within 0.05 eV on a centre and 1 point on a share nine times in ten, but another choice of orbitals often changes a share by 10 to 60% of itself, and typically moves a centre by 0.1 eV, or by 0.3 for an early metal's d and 0.7 for a metal's p."}, "notes": ["Our DFT code projects the states on free atoms' orbitals, made orthogonal by Löwdin's method, and our own script averages over energy, so counts and shares are approximate.", "A shell's centre is the mean energy of the middle 80% of its filled states, over all its element's atoms, and its marks are the means around their 10% and 90% points. Its count includes its share of the bonds, so a formally empty shell has one too.", "Energies are from the Fermi level, and states are counted down to −12 eV. A shell may have gaps between its marks, so its centre is a mean and needn't be a level. Weight in a distant band can pull a mark far out, and the centre too.", "Densities of states are of both spins, and are converged to about 5%, except beside narrow peaks and in dips. Those at the Fermi level are averaged over about 0.1 eV, so beside a steep edge they take in its tail.", "The rest of the states lies in shells that aren't named, such as most elements' outer s, or in no orbital, as between the atoms. Most metals' empty p shells aren't projected on, so their neighbours' counts and shares take in part of that weight.", "The remaining notes are on the crystal's structure and ground state.", "r²SCAN can give a metal moments that are too large, or that the real one lacks, and can choose the wrong order."], "caution": "The crystal's structure or ground state is in some doubt; see the notes after the results.", "values": {"filled_shells": {"Rh 4d": {"electrons_per_atom": 8.2, "centre_eV": -2.62, "lower_mark_eV": -5.0, "upper_mark_eV": -0.5}, "Pd 4d": {"electrons_per_atom": 9.4, "centre_eV": -2.8, "lower_mark_eV": -4.9, "upper_mark_eV": -0.7}, "Cu 3d": {"electrons_per_atom": 9.8, "centre_eV": -2.19, "lower_mark_eV": -3.9, "upper_mark_eV": -0.9}}, "states_at_the_fermi_level_per_eV_per_atom": 0.57, "mean_states_per_eV_per_atom_in_ranges_from_the_fermi_level": {"−1.5 to 0 eV": 1.74, "−0.3 to 0 eV": 0.87, "0 to 0.3 eV": 0.6, "0 to 1.5 eV": 0.44}, "shares_at_the_fermi_level_percent": {"Pd 4d": 42, "Rh 4d": 31, "Cu 3d": 12, "the rest": 15}, "states_at_the_fermi_level_per_eV_per_atom_of_its_element": {"Rh 4d": 1.06, "Pd 4d": 0.48, "Cu 3d": 0.21}}, "structure": {"cell": {"a": 2.75, "c": 10.85}, "sites": [["Rh", "1a", 0, 0, 0], ["Pd", "1d", 0.5, 0.5, 0.5], ["Pd", "2h", 0.5, 0.5, 0.1774], ["Cu", "2g", 0, 0, 0.3394]], "relaxed_in": "r²SCAN", "starting_structure": "a calculated one from the Alexandria database"}, "ground_state": {"method": "r²SCAN", "program": "our DFT code", "energy_above_hull_meV_per_atom": 44, "magnetic_order": "ferromagnetic"}, "notes_on_the_results": {"notes": ["Within 1.5 eV of the Fermi level the density of states, per eV and atom and averaged over about 0.1 eV, is highest (2.37) at −1.30 eV. Within 1.5 eV of the Fermi level it is lowest (0.24) at the upper end of that range.", "The remaining notes are on the crystal's structure and ground state.", "The ground state leaves out spin–orbit coupling, which is strong on Rh, and can change or remove the moments, and with them the order and any gap."]}, "run_times": {"this_property": ["Our DFT code, r²SCAN single point with density of states (6 atoms, 676 k-points, 3,456-point k-mesh for the density of states, spin-polarised): 17 s on 16 vCPUs (AMD EPYC)."]}}